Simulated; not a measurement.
{"formula": "TiPd8Cu2", "space_group": "C2/m", "property": "electric field gradients and quadrupole couplings", "method": {"name": "r²SCAN", "program": "our DFT code", "known_error": "In our tests on 74 crystals, 83 quadrupole couplings of various elements lay typically 10% from the measured ones, and within 25% four times in five, though small ones can be far off."}, "notes": ["The gradients are for atoms at rest. Vzz is the tensor's principal value of largest size. A coupling is the size of eQVzz/h, for the isotope's tabulated quadrupole moment Q (Stone, IAEA, INDC(NDS)-0833, 2021). A site's number counts its element's sites in the structure's order."], "caution": "Some of these results are doubtful; see the notes after them.", "structure": {"cell": {"a": 13.701, "b": 3.937, "c": 6.095, "beta": 106.5}, "sites": [["Ti", "2a", 0, 0, 0], ["Pd", "4i", 0.0959, 0, 0.4535], ["Pd", "4i", 0.1805, 0, 0.9166], ["Pd", "4i", 0.3609, 0, 0.8104], ["Pd", "4i", 0.4546, 0, 0.2688], ["Cu", "4i", 0.2736, 0, 0.3629]], "relaxed_in": "r²SCAN", "starting_structure": "a calculated one from the Alexandria database"}, "values": {"sites": {"Ti": {"Vzz_1e21_V_per_m2": 0.54, "asymmetry": 0.64, "isotope": "49Ti", "quadrupole_coupling_size_MHz": 3.24, "highest_NQR_line_MHz": 0.664}, "Pd1": {"Vzz_1e21_V_per_m2": 4.41, "asymmetry": 0.33, "isotope": "105Pd", "quadrupole_coupling_size_MHz": 70.4, "highest_NQR_line_MHz": 20.7}, "Pd2": {"Vzz_1e21_V_per_m2": 5.08, "asymmetry": 0.24, "isotope": "105Pd", "quadrupole_coupling_size_MHz": 81.1, "highest_NQR_line_MHz": 24.1}, "Pd3": {"Vzz_1e21_V_per_m2": -5.39, "asymmetry": 0.48, "isotope": "105Pd", "quadrupole_coupling_size_MHz": 86.1, "highest_NQR_line_MHz": 24.8}, "Pd4": {"Vzz_1e21_V_per_m2": -4.91, "asymmetry": 0.12, "isotope": "105Pd", "quadrupole_coupling_size_MHz": 78.4, "highest_NQR_line_MHz": 23.4}, "Cu": {"Vzz_1e21_V_per_m2": 0.65, "asymmetry": 0.49, "Vzz_axis": "at 41° to its shortest bond (to Pd)", "isotope": "63Cu", "quadrupole_coupling_size_MHz": 3.48, "highest_NQR_line_MHz": 1.81}}}, "ground_state": {"method": "r²SCAN", "program": "our DFT code", "energy_above_hull_meV_per_atom": 20, "magnetic_order": "none"}, "notes_on_the_results": {"notes": ["By Löwdin's projections, Cu's d orbitals hold 9.77 electrons, and dxy + dx²−y² − (dxz + dyz)/2 − dz² is +0.01, with z along the axis of Vzz. These counts move charge from anions to cations, so they compare only between sites with like neighbours, and to about 0.03 electron. A positive imbalance makes Vzz more positive, but uneven p orbitals, which aren't counted, often outweigh it.", "The gradient at Pd1, Pd2, Pd3 and Pd4 is what is left of large parts that cancel. In our repeats of gradients over 0.3 × 10²¹ V/m² that passed our other checks, our DFT code's and VASP's sizes differed by over a quarter at 3 of 36 sites of Pd and 12 of 55 of Pt.", "At Ti, Pd1, Pd2, Pd3 and Pd4, a coarser mesh of k-points may change the gradient by up to a quarter, or by 0.04 × 10²¹ V/m² where it is small."]}, "run_times": {"this_property": ["Our DFT code, r²SCAN single point with electric field gradients, 2 runs (11 atoms): 19 s (600 k-points) and 47 s (1,280 k-points) on 16 vCPUs (AMD EPYC).", "Our DFT code, r²SCAN single point (11 atoms, 600 k-points): 27 s on 16 vCPUs (AMD EPYC).", "Together these used 25 vCPU-minutes."]}}